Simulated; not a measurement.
{"formula": "Ba2Zn3SnGe4", "space_group": "P-4m2", "property": "orbital make-up of the electronic states", "method": {"name": "r²SCAN, with Löwdin's projections of the states", "program": "our DFT code", "known_error": "In our tests on 61 crystals, our DFT code and VASP agreed within 0.05 eV on a centre and 1 point on a share nine times in ten, but another choice of orbitals often changes a share by 10 to 60% of itself, and typically moves a centre by 0.1 eV, or by 0.3 for an early metal's d and 0.7 for a metal's p."}, "notes": ["Our DFT code projects the states on free atoms' orbitals, made orthogonal by Löwdin's method, and our own script averages over energy, so counts and shares are approximate.", "A shell's centre is the mean energy of the middle 80% of its filled states, over all its element's atoms, and its marks are the means around their 10% and 90% points. Its count includes its share of the bonds, so a formally empty shell has one too.", "In our tests against measurement (in arXiv:1505.05245 and arXiv:2007.11150), r²SCAN put the d states of Zn and Cd 1.6 to 3.2 eV too high.", "Energies are from the Fermi level, and states are counted down to −17 eV. A shell may have gaps between its marks, so its centre is a mean and needn't be a level. Weight in a distant band can pull a mark far out, and the centre too.", "Densities of states are of both spins, and are converged to about 5%, except beside narrow peaks and in dips. Those at the Fermi level are averaged over about 0.1 eV, so beside a steep edge they take in its tail.", "The rest of the states lies in shells that aren't named, such as most elements' outer s, or in no orbital, as between the atoms. Most metals' empty p shells aren't projected on, so their neighbours' counts and shares take in part of that weight.", "The empty d shell of Ba is projected on for the shares, and not for the counts.", "The d shell of Ba is wide enough to take in part of the neighbours' states, so its weight at the Fermi level can be too high.", "These states are calculated without spin–orbit coupling, which would split Ba 5p and Sn 5p."], "values": {"filled_shells": {"Ba 5p": {"electrons_per_atom": 6.0, "centre_eV": -13.95, "lower_mark_eV": -14.1, "upper_mark_eV": -13.0}, "Zn 3d": {"electrons_per_atom": 10.0, "centre_eV": -7.62, "lower_mark_eV": -7.9, "upper_mark_eV": -7.3}, "Sn 5s": {"electrons_per_atom": 1.5, "centre_eV": -7.74, "lower_mark_eV": -10.9, "upper_mark_eV": -2.2}, "Sn 5p": {"electrons_per_atom": 2.7, "centre_eV": -4.3, "lower_mark_eV": -9.8, "upper_mark_eV": -1.2}, "Ge 4s": {"electrons_per_atom": 1.7, "centre_eV": -8.41, "lower_mark_eV": -10.5, "upper_mark_eV": -3.6}, "Ge 4p": {"electrons_per_atom": 3.6, "centre_eV": -2.77, "lower_mark_eV": -7.0, "upper_mark_eV": -0.8}}, "states_at_the_fermi_level_per_eV_per_atom": 0.2, "mean_states_per_eV_per_atom_in_ranges_from_the_fermi_level": {"−1.5 to 0 eV": 0.35, "−0.3 to 0 eV": 0.24, "0 to 0.3 eV": 0.21, "0 to 1.5 eV": 0.38}, "shares_at_the_fermi_level_percent": {"Ge 4p": 47, "Ba 5d": 14, "Sn 5p": 11, "Ge 4s": 8, "Sn 5s": 5, "Zn 3d": 1, "the rest": 13}, "states_at_the_fermi_level_per_eV_per_atom_of_its_element": {"Ba 5d": 0.14, "Zn 3d": 0.007, "Sn 5s": 0.091, "Sn 5p": 0.23, "Ge 4s": 0.041, "Ge 4p": 0.24}}, "structure": {"cell": {"a": 4.697, "c": 10.533}, "sites": [["Ba", "2g", 0, 0.5, 0.2609], ["Zn", "1a", 0, 0, 0], ["Zn", "2g", 0, 0.5, 0.6173], ["Sn", "1b", 0.5, 0.5, 0], ["Ge", "1c", 0.5, 0.5, 0.5], ["Ge", "1d", 0, 0, 0.5], ["Ge", "2g", 0, 0.5, 0.863]], "relaxed_in": "r²SCAN", "starting_structure": "a calculated one from the Alexandria database"}, "ground_state": {"method": "r²SCAN", "program": "our DFT code", "energy_above_hull_meV_per_atom": 61, "magnetic_order": "none"}, "notes_on_the_results": {"notes": ["Within 1.5 eV of the Fermi level the density of states, per eV and atom and averaged over about 0.1 eV, is highest (0.60) at +1.30 eV. Within 1.5 eV of the Fermi level it is lowest (0.17) at +0.40 eV."]}, "run_times": {"this_property": ["Our DFT code, r²SCAN single point with density of states, 2 runs (10 atoms, 256 k-points, 1,372-point k-mesh for the density of states): 32 to 34 s each on 16 vCPUs (AMD EPYC).", "Of these, the runs added for the analysis of the shells (methods run: r²SCAN) used 9.1 vCPU-minutes.", "Of these, the runs added for the analysis of the Fermi level (methods run: r²SCAN) used 8.5 vCPU-minutes.", "A calculation may also rest on runs that weren't added for it."]}}